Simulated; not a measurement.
{"formula": "Ba2Te3", "space_group": "I4_1/amd", "property": "electric field gradients and quadrupole couplings", "method": {"name": "r²SCAN+rVV10", "program": "dft", "known_error": "In our tests on 74 crystals, 83 quadrupole couplings of various elements lay typically 10% from the measured ones, and within 25% four times in five, though small ones can be far off."}, "notes": ["The gradients are for atoms at rest. Vzz is the tensor's principal value of largest size. A coupling is the size of eQVzz/h, for the isotope's tabulated quadrupole moment Q (Stone, IAEA, INDC(NDS)-0833, 2021). A site's number counts its element's sites in the structure's order.", "Spin–orbit coupling is left out, which can move the gradients at and beside Te. In our tests it moved some heavy elements' by next to nothing, and Bi's in Bi₂Se₃ by over half."], "caution": "Some of these results are doubtful; see the notes after them.", "structure": {"origin_choice": 2, "cell": {"a": 6.44, "c": 17.974}, "sites": [["Ba", "8e", 0, 0.25, 0.0721], ["Te", "4a", 0, 0.75, 0.125], ["Te", "8d", 0, 0, 0.5]], "relaxed_in": "r²SCAN+rVV10", "starting_structure": "a calculated one from the Alexandria database"}, "values": {"sites": {"Ba": {"Vzz_1e21_V_per_m2": 5.31, "asymmetry": 0.78, "Vzz_axis": "at right angles to c", "isotope": "137Ba", "quadrupole_coupling_size_MHz": 30.3, "highest_NQR_line_MHz": 16.6}, "Te1": {"Vzz_1e21_V_per_m2": null}, "Te2": {"Vzz_1e21_V_per_m2": 74.4, "asymmetry": 0.14}}}, "ground_state": {"method": "r²SCAN+rVV10", "program": "dft", "energy_above_hull_meV_per_atom": 78, "magnetic_order": "none"}, "notes_on_the_results": {"notes": ["In 10²¹ V/m², Vzz comes out as −2.13 (asymmetry 0.00) at Te1. That isn't given as a value, since it changes much with the k-points.", "At Te2, a coarser mesh of k-points may change the gradient by up to a quarter, or by 0.04 × 10²¹ V/m² where it is small.", "The remaining notes are on the crystal's structure and ground state.", "Another structure of this formula, one from Alexandria in space group P-1, lies 5 meV per atom below the crystal."]}, "run_times": {"this_property": ["r²SCAN+rVV10 single point with electric field gradients, 2 runs (10 atoms): 14 s (512 k-points) and 25 s (1,125 k-points) on 16 vCPUs."]}}